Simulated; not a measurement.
{"property": "binding of a point defect to a dislocation", "host": "Si", "host_structure": "diamond-cubic", "dislocation": "Lomer edge dislocation", "burgers_vector": "1/2⟨110⟩, 3.85 Å long", "line": "⟨110⟩", "glide_plane": "{001}", "form": "5/7 ring (rings as seen along the line)", "defect": "Cd in place of Si", "series": ["Substitutes for Si, and its vacancy, at the Lomer edge dislocation in Si, by defect", "Cd in place of Si at the dislocations of Si, by dislocation", "Substitutional Cd at the Lomer edge dislocation in diamond-cubic elements, by host"], "definition": "The defect's energy in the perfect crystal less that at its best place found at the core, each over the same cell without it, so that a positive value means attraction. The defect is defined by the atoms added and removed, and may take any shape. The main value has the Fermi level at the middle of each method's own gap, and on each side the charge that HSE06 makes stable there, among those found. The cores' own bands keep their filling.", "cell": "A periodic cell of 560 atoms, 15.4 Å long along the line, has two straight dislocations of opposite sign. Each lies 19 Å from the nearest other, and the cell was strained to cancel its mean stress, except along the line. One dislocation takes the defect.", "method": "Plane-wave PAW DFT in our DFT code, at 0 K, with no vibrations or spin–orbit coupling. Every run has a cutoff of 330 eV (the middle of its fade, and below the program's default for many elements) and Gaussian smearing of 0.01 eV. r²SCAN relaxed the structures, at its own lattice. The values in HSE06 and a dielectric-dependent r²SCAN hybrid (8.5% exact exchange, which is 1/ε∞ in r²SCAN) are single points on those. Each supercell's energy follows our DFT code's search for lower electronic states, magnetic ones included. The reference is a perfect supercell of 576 atoms with the same length along the line. Forces are under 0.02 eV/Å, at the k-point (¼, ¼, ¼). Charged cells have Kumagai and Oba's correction, with r²SCAN's static permittivity (a mean of 11.7), and the two cells are aligned by the potential at the atoms farthest from the cores. A charge counts only where our own test finds its carriers bound to the defect, and not spread through the cell or along a core. A carrier that only a hybrid's own relaxation would trap is missed.", "search": "At the core the learned potential PET-MAD made 65 relaxations, from unlike sites and from random leaps. At each charge of the main search another learned potential relaxed 45 starts. DFT relaxed 9 structures: the lowest of those and some sites picked for their strain or bonding, and at other charges its own lowest and some with a bond opened. The perfect crystal was searched likewise, with 8 in DFT.", "known_errors": "This kind of calculation missed its small check against measurements. In Si, r²SCAN binds neutral O 44% and neutral B 90% more strongly than measured, and neutral Au 53% more weakly, though measurements average over sites. A weaker check of sites, mostly against images of nitride alloys, passed with 9 of 10: in eight cases in GaN, AlN and diamond (four from one experiment) r²SCAN puts the solute on the observed side of the core, as its size alone would, and in GaN it picks the dislocation that gathers more Al, but not the one that gathers more Mg. Binding energies in other hosts, and the charge levels, are unchecked. In 15 repeats, a cell with 1.8 times the atoms changed r²SCAN's binding by 0.025 eV (3%) on average, and by up to 0.08 eV (20%) for a charged dopant in GaAs. In 5, a longer line changed it by 0.016 eV (1%) on average. In 29 random cases, two searches from different seeds, one twice as wide and neither with exchanges of atoms, gave main values within 0.05 eV in 25. For a vacancy and an interstitial in SiC they differed by 0.6 and 0.7 eV (19 and 66%). In 6 cases the energy at some charge differed by over 0.1 eV, so the other charges and the levels are less sure. On 67 bindings in 14 semiconductors, r²SCAN in VASP differed by 0.024 eV (2%) on average, and at most by 0.18 eV (43%), for Cu in InP. That leaves out five in which VASP ended in another spin state, and those in which it gave no value. In 58 tests of r²SCAN, PBEsol and RPBE on small cells, these settings gave forces within 0.5% of those at 600 eV with the default cores.", "doubts": ["Some of these results are doubtful; see the notes after them."], "charge": {"at_the_core": -1, "in_the_perfect_crystal": -1}, "binding_energy_eV": {"r²SCAN": 1.77, "HSE06": 1.84, "dielectric-dependent r²SCAN hybrid": 1.82}, "by_charge": {"+2": {"r²SCAN at the core": "not calculated", "r²SCAN in the perfect crystal": "4 Si at 2.52–2.56 Å, 0.0 μB, and metastable, as freeing carriers to a band gains 0.17 eV"}, "+1": {"r²SCAN at the core": "not calculated", "r²SCAN in the perfect crystal": "4 Si at 2.55–2.56 Å, 3.0 μB"}, "0": {"r²SCAN at the core": "4 Si at 2.56–2.70 Å, 0.0 μB, and metastable, as freeing carriers to a band gains 0.30 eV", "r²SCAN in the perfect crystal": "4 Si at 2.49–2.58 Å, 2.0 μB"}, "−1": {"r²SCAN at the core": "4 Si at 2.63–2.68 Å, 1.0 μB", "r²SCAN in the perfect crystal": "4 Si at 2.48–2.59 Å, 1.0 μB", "binding_eV": {"r²SCAN": 1.77, "HSE06": 1.84}}, "−2": {"r²SCAN at the core": "4 Si at 2.58–2.63 Å, 0.0 μB", "r²SCAN in the perfect crystal": "4 Si at 2.47–2.48 Å, 0.0 μB", "binding_eV": {"r²SCAN": 1.91, "HSE06": 1.98}}}, "charge_levels": {"about": "Transitions between the charges that count, in eV above the perfect crystal's valence edge, so with no shallow, hydrogen-like ones. HSE06 has only the charges that r²SCAN makes stable in or near its gap, at the core or in the crystal. The core's are given only within the window in which the clean core stays neutral, as judged by the clean array's bands and by opening a bond to trap two carriers.", "r²SCAN": {"crystal's_gap": 0.77, "in_the_perfect_crystal": {"+1/0": 0.07, "0/−1": 0.3, "−1/−2": 0.63}, "window": [0.21, 0.54], "at_the_core": {"−1/−2": 0.49}, "binding_eV_with_the_Fermi_level_at_the_window's_ends": [1.68, 1.82]}, "HSE06": {"crystal's_gap": 1.15, "in_the_perfect_crystal": {"+1/0": 0.2, "0/−1": 0.47, "−1/−2": 0.83}, "window": [0.23, 0.93], "at_the_core": {"−1/−2": 0.7}, "binding_eV_with_the_Fermi_level_at_the_window's_ends": [1.6, 1.98]}}, "by_place": {"about": "r²SCAN's binding at each unlike place that it relaxed, with the charge 0 there and in the perfect crystal. It leaves out 2 where the defect didn't hold that charge or the other dislocation changed, which may be lower. ", "columns": ["x from the core's middle (Å)", "y", "the clean site's volume (% over the crystal's)", "nearest atoms", "binding (eV)"], "rows": [[-2.0, -1.9, 10.8, "4 Si at 2.56–2.70 Å, with 0 μB, for 2 in the crystal", 1.16], [-4.5, 0.8, 1.9, "4 Si at 2.54–2.60 Å, with 0 μB, for 2 in the crystal"], [-9.6, -7.5, -0.1, "4 Si at 2.47–2.58 Å, with 0 μB, for 2 in the crystal", 0.24, "between the dislocations"], [0.0, 4.4, -10.9, "4 Si at 2.39–2.54 Å, with 0 μB, for 2 in the crystal", -0.09]]}, "structures_in_r²SCAN": {"about": "Of the main states. Atoms are given in Å from the guest, with z along the line, and at the core y normal to {001}. The crystal's nearest neighbours are 2.36 Å apart. A Löwdin charge depends on its basis, and suits only a comparison of the two places.", "clean_core": {"period_ang": 3.85, "in_7.70_ang_of_line": {"rings_of_3_4_5_or_7_atoms": {"5": 4, "7": 4}, "atoms_without_their_four_usual_neighbours": {}}, "shortest_and_longest_bonds_ang": {"Si–Si": [2.27, 2.56]}, "least_and_greatest_bond_angle_deg": [96, 129]}, "at_the_core": {"ang_from_the_core's_middle": 2.9, "side": "away from the extra half-plane (stretched)", "clean_site's_Voronoi_volume_percent_over_the_crystal's": 20.7, "clean_site's_neighbours": {"Si": 4}, "electron's_potential_energy_at_the_clean_site_over_the_far_atoms'_eV": -0.7, "nearest_atoms": "4 Si at 2.63–2.68 Å", "ang_off_its_site": 0.24, "host_atoms_that_moved_over_0.3_bonds": 0, "Lowdin_charge_e": 1.21, "moment_added_to_the_cell_muB": 1.0, "guest's_Hirshfeld_moment_muB": 0.13, "charge_correction_eV": 0.06, "atoms": ["Cd 0.00 0.00 0.00", "Si -2.40 1.06 0.00", "Si 2.40 1.06 0.00", "Si 0.00 -1.82 1.96", "Si 0.00 -1.82 -1.96", "Si 0.00 -0.24 3.80", "Si 0.00 -0.24 -3.80", "Si -2.73 2.37 1.92", "Si 2.73 2.37 1.92", "Si 2.73 2.37 -1.92", "Si -2.73 2.37 -1.92", "Si -1.98 -3.19 1.94", "Si 1.98 -3.19 -1.94", "Si -1.98 -3.19 -1.94", "Si 1.98 -3.19 1.94", "Si -4.21 -0.43 0.00", "Si 4.21 -0.44 0.00"]}, "in_the_perfect_crystal": {"nearest_atoms": "4 Si at 2.48–2.59 Å", "ang_off_its_site": 0.07, "host_atoms_that_moved_over_0.3_bonds": 0, "Lowdin_charge_e": 1.28, "moment_added_to_the_cell_muB": 1.0, "guest's_Hirshfeld_moment_muB": 0.14, "charge_correction_eV": 0.06, "atoms": ["Cd 0.00 0.00 0.00", "Si -2.32 -0.88 -0.10", "Si 0.07 2.48 -0.10", "Si 1.26 -0.88 1.95", "Si 1.24 -0.86 -2.11", "Si 0.07 -0.04 3.79", "Si -1.06 3.14 1.84", "Si -3.32 -0.05 1.85", "Si -3.35 -0.04 -1.99", "Si -2.24 -3.20 -0.05", "Si 0.03 -0.01 -3.91", "Si -1.08 3.18 -2.00", "Si 2.28 3.18 -0.06", "Si 1.18 -3.20 1.92", "Si 3.41 -0.04 1.91", "Si 1.15 -3.19 -1.97", "Si 3.40 -0.02 -1.98"]}}, "notes_on_the_results": {"doubts": ["So whatever happens over about 5 Å from a core may owe more to the cell than to a lone dislocation."]}, "run_times": ["r²SCAN relaxation of the host alone in the dipole's cell, with a search for lower electronic states, in our DFT code (560 atoms): 302 s on 32 vCPUs (AMD EPYC).", "a search of a defect's sites and shapes, with the learned potential PET-MAD, 2 runs (560 to 576 atoms): 211 to 361 s each on 16 vCPUs (AMD EPYC).", "r²SCAN relaxation of the defect in the dipole's cell, with a search for lower electronic states, in our DFT code, 9 runs (560 atoms): 27 to 155 s each on one H100.", "relaxations with a learned potential, and not DFT, 9 runs (560 to 576 atoms): 3 to 12 s each on one shared H100.", "HSE06 single point of the defect in the dipole's cell, with a search for lower electronic states, in our DFT code, 3 runs (560 atoms): 46 to 221 s each on one H100.", "HSE06 single point of the host alone in the dipole's cell, with a search for lower electronic states, in our DFT code (560 atoms): 49 s on one H100.", "r²SCAN relaxation of carriers that the clean core traps, in the dipole's cell, with a search for lower electronic states, in our DFT code, 2 runs (560 atoms): 529 to 591 s each on 32 vCPUs (AMD EPYC).", "dielectric-dependent r²SCAN hybrid single point of the defect in the dipole's cell, with a search for lower electronic states, in our DFT code (560 atoms): 62 s on one H100.", "dielectric-dependent r²SCAN hybrid single point of the host alone in the dipole's cell, with a search for lower electronic states, in our DFT code (560 atoms): 56 s on one H200.", "r²SCAN relaxation of the host alone in the perfect supercell, with a search for lower electronic states, in our DFT code (576 atoms): 321 s on 32 vCPUs (AMD EPYC).", "r²SCAN relaxation of the defect in the perfect supercell, with a search for lower electronic states, in our DFT code, 8 runs (576 atoms): 26 to 270 s each on one H100.", "HSE06 single point of the defect in the perfect supercell, with a search for lower electronic states, in our DFT code, 5 runs (576 atoms): 49 to 373 s each on one H100.", "HSE06 single point of the host alone in the perfect supercell, with a search for lower electronic states, in our DFT code (576 atoms): 47 s on one H100.", "dielectric-dependent r²SCAN hybrid single point of the defect in the perfect supercell, with a search for lower electronic states, in our DFT code (576 atoms): 69 s on one H100.", "dielectric-dependent r²SCAN hybrid single point of the host alone in the perfect supercell, with a search for lower electronic states, in our DFT code (576 atoms): 56 s on one H200."]}